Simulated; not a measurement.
{"formula": "BeF2", "space_group": "P3_121", "property": "Bader charges", "method": {"name": "r²SCAN, with Bader's analysis of the density", "program": "our DFT code", "known_error": "In our tests on over 100 crystals, our DFT code's and VASP's mean charges of an element differed by 0.01 e in the median, and by about 0.3 e at most, in perchlorates, where our DFT code's match a calculation with all the electrons."}, "notes": ["A Bader charge is not an oxidation state: in a salt it's usually smaller, and in an alloy it also counts how the atoms share the space.", "Our own script averages the atoms' charges, and gives any maximum of the density on a bond between two like atoms of a non-metal or metalloid to those atoms.", "The remaining notes are on the crystal's structure and ground state.", "The gap of a halide in r²SCAN is typically 25 to 35% too narrow, by our tests."], "structure": {"cell": {"a": 4.68, "c": 5.139}, "sites": [["Be", "3a", 0.4631, 0, "1/3"], ["F", "6c", 0.1339, 0.7213, 0.4441]], "relaxed_in": "r²SCAN", "starting_structure": "a measured one from the Crystallography Open Database"}, "values": {"mean_charges_e": {"Be": 1.79, "F": -0.9}, "mean_basin_volumes_Å3": {"Be": 1.3, "F": 15.6}}, "ground_state": {"method": "r²SCAN", "program": "our DFT code", "energy_above_hull_meV_per_atom": 0, "magnetic_order": "none"}, "run_times": {"this_property": ["Our DFT code, r²SCAN single point with Bader charges (9 atoms, 486 k-points): 7 s on 4 vCPUs (AMD EPYC)."]}}